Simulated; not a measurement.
{"material": "amorphous Si₀.₈B₀.₂O₁.₃₈N₀.₃₅ on InAs", "family": "amorphous insulators on silicon, germanium and other cubic channels", "design": {"channel": "InAs", "host": "Si", "guest": "B", "share": 0.2, "nitrogen": 0.2}, "what": "one cell of amorphous Si₀.₈B₀.₂O₁.₃₈N₀.₃₅", "formula": "B9N15O63Si36", "method": "Quenched from the melt with the learned potential PET-MAD, which also gave the vibrations, and relaxed with its cell in r²SCAN (our DFT code). The gap with vibrations is from one snapshot, so its difference from the gap at rest is noisy. A gap is at Γ. It passes over one filled level for every 20 anions, and up to as many empty ones that are spread over fewer than ten atoms. The optical permittivity is from r²SCAN in VASP.", "check_against_measurements": {"summary": "This method failed its check, against internal photoemission from one group on 12 channels and photoemission from seven groups on silicon. Between channels, a change in the insulator's conduction edge over the channel's valence edge was 0.68 eV off (root mean square), where 0.5 was allowed and predicting no change gives 0.70. A change of insulator was 0.69 eV off for electrons, against 0.64, and 0.87 for holes, against 0.92. Without silica, both were about twice as far off as predicting no change. Against internal photoemission, the conduction edges of insulators other than silica lay 0.5 eV too low on silicon, on average, and 0.5 eV too high on germanium. Barriers for holes were 0.7 eV too high on average, and Al₂O₃'s and HfO₂'s on silicon 0.9 to 2.3 eV too high. Nine of the alloy channels weren't compared, SiGe among them. The channel's gap, which the barrier for electrons subtracts, is unchecked, as are the density, the permittivity and the bonds.", "properties": {}}, "caveats": ["By our own rule, a cell is partly crystallised if its cations' strongest Bragg peak is over half a perfect crystal's. Glassy ones have 0.15 to 0.4 of it, and some lie between.", "The hybrid's gaps of these glasses can miss those of real films by about 2 eV either way. Silica's is 9.9 eV against a measured 8.9 (Afanas'ev and Stesmans, 2000)."], "quench_ps": 13.8, "partly_crystallised": false, "density_g_cm3": 2.189, "optical_permittivity_zz": 2.302, "gap_ev": {"r2scan": 5.189, "hse06": 6.152, "dielectric_dependent_pbe0": 8.603, "dielectric_dependent_pbe0_with_vibrations": 8.248}, "cations": {"B": {"anions_around": 2.889, "median_bond_angstrom": 1.385}, "Si": {"anions_around": 3.972, "median_bond_angstrom": 1.634}}, "largest_force_left_ev_angstrom": 0.024, "structure_from_learned_potential": {"lattice_angstrom": [[12.051, 0.0, 0.0], [0.0, 12.051, 0.0], [0.0, 0.0, 12.051]], "sites_fractional": [["O", 0.3384, 0.9964, 0.837], ["O", 0.5552, 0.1311, 0.4586], ["N", 0.6912, 0.6329, 0.2369], ["O", 0.2265, 0.5756, 0.1165], ["O", 0.8925, 0.4066, 0.1712], ["O", 0.9509, 0.2163, 0.3538], ["O", 0.1966, 0.8768, 0.7215], ["Si", 0.9013, 0.3192, 0.6759], ["N", 0.6787, 0.3844, 0.1784], ["O", 0.825, 0.7911, 0.5096], ["O", 0.4435, 0.2733, 0.5929], ["N", 0.6317, 0.821, 0.3837], ["N", 0.5447, 0.4999, 0.0799], ["N", 0.5177, 0.1385, 0.8339], ["Si", 0.2845, 0.5606, 0.9987], ["O", 0.3892, 0.6424, 0.998], ["Si", 0.5742, 0.0676, 0.7221], ["Si", 0.3133, 0.8718, 0.7917], ["O", 0.2967, 0.4173, 0.2591], ["Si", 0.9995, 0.4404, 0.1007], ["O", 0.2545, 0.9889, 0.0974], ["Si", 0.2133, 0.2059, 0.4898], ["Si", 0.1979, 0.1015, 0.1513], ["Si", 0.6855, 0.4003, 0.726], ["Si", 0.0754, 0.1663, 0.3557], ["O", 0.7292, 0.1388, 0.921], ["Si", 0.3907, 0.1031, 0.7794], ["O", 0.9695, 0.8716, 0.0778], ["O", 0.65, 0.7444, 0.7969], ["B", 0.0491, 0.8021, 0.1247], ["Si", 0.0358, 0.3103, 0.8762], ["Si", 0.1995, 0.5007, 0.2251], ["O", 0.0134, 0.7957, 0.6197], ["O", 0.2309, 0.3074, 0.5765], ["Si", 0.883, 0.262, 0.4629], ["O", 0.4128, 0.2741, 0.3724], ["B", 0.714, 0.9044, 0.0769], ["N", 0.1575, 0.3485, 0.8132], ["O", 0.5134, 0.5374, 0.8567], ["O", 0.8902, 0.4003, 0.4603], ["Si", 0.7026, 0.7412, 0.9228], ["O", 0.6425, 0.3071, 0.8091], ["B", 0.9247, 0.4774, 0.5411], ["N", 0.939, 0.2087, 0.592], ["Si", 0.2606, 0.4369, 0.8475], ["O", 0.7988, 0.394, 0.9818], ["B", 0.0569, 0.1194, 0.9631], ["N", 0.9462, 0.0614, 0.9858], ["O", 0.6659, 0.1231, 0.6431], ["N", 0.4274, 0.8119, 0.7162], ["Si", 0.3528, 0.2944, 0.2537], ["Si", 0.4917, 0.7908, 0.3966], ["O", 0.7658, 0.4738, 0.8068], ["B", 0.8957, 0.6177, 0.9954], ["B", 0.02, 0.1141, 0.5819], ["O", 0.4813, 0.7071, 0.5026], ["O", 0.4508, 0.0575, 0.6635], ["O", 0.1549, 0.5843, 0.3192], ["O", 0.3861, 0.8761, 0.4186], ["Si", 0.2616, 0.8331, 0.4531], ["O", 0.5813, 0.4623, 0.6702], ["O", 0.1554, 0.7974, 0.0866], ["Si", 0.398, 0.7161, 0.6081], ["Si", 0.8131, 0.1027, 0.023], ["O", 0.2168, 0.5649, 0.8783], ["O", 0.0275, 0.3591, 0.9995], ["O", 0.7548, 0.0081, 0.098], ["O", 0.7207, 0.8665, 0.9699], ["Si", 0.5764, 0.8313, 0.7244], ["B", 0.1858, 0.2284, 0.8131], ["O", 0.1726, 0.9147, 0.5114], ["O", 0.9129, 0.5911, 0.5386], ["O", 0.4906, 0.7424, 0.2688], ["O", 0.2889, 0.1904, 0.1933], ["O", 0.0964, 0.4255, 0.1879], ["Si", 0.709, 0.858, 0.4944], ["O", 0.2064, 0.7903, 0.3384], ["O", 0.6292, 0.8344, 0.6012], ["B", 0.9967, 0.9551, 0.0043], ["O", 0.3177, 0.4283, 0.9739], ["Si", 0.1017, 0.7083, 0.3201], ["N", 0.0872, 0.1757, 0.8608], ["O", 0.4094, 0.5985, 0.6668], ["Si", 0.6807, 0.1139, 0.5078], ["O", 0.6089, 0.9505, 0.775], ["O", 0.1106, 0.0819, 0.2561], ["O", 0.457, 0.3083, 0.1725], ["Si", 0.2089, 0.8936, 0.0098], ["O", 0.179, 0.2576, 0.3668], ["Si", 0.6296, 0.7564, 0.2532], ["O", 0.5791, 0.2721, 0.009], ["N", 0.9088, 0.328, 0.8186], ["Si", 0.6506, 0.5256, 0.1723], ["N", 0.0977, 0.125, 0.4906], ["O", 0.7592, 0.2089, 0.4539], ["Si", 0.1017, 0.9005, 0.6261], ["O", 0.6657, 0.8465, 0.1604], ["O", 0.0999, 0.9509, 0.9498], ["N", 0.2895, 0.1978, 0.7591], ["O", 0.0286, 0.0176, 0.6445], ["N", 0.8196, 0.6698, 0.9442], ["O", 0.818, 0.2117, 0.103], ["O", 0.968, 0.4313, 0.6357], ["O", 0.2817, 0.827, 0.9178], ["Si", 0.5117, 0.5925, 0.979], ["Si", 0.4407, 0.1972, 0.4787], ["Si", 0.9402, 0.7242, 0.5272], ["Si", 0.794, 0.342, 0.1088], ["O", 0.7707, 0.342, 0.6406], ["B", 0.8247, 0.4, 0.8719], ["O", 0.7329, 0.9922, 0.4856], ["N", 0.3608, 0.4127, 0.7487], ["Si", 0.617, 0.2118, 0.8977], ["O", 0.0174, 0.7261, 0.4197], ["O", 0.5998, 0.6901, 0.9936], ["O", 0.1214, 0.1495, 0.0532], ["Si", 0.3328, 0.3024, 0.6665], ["Si", 0.4698, 0.5031, 0.735], ["O", 0.9769, 0.5647, 0.0449], ["O", 0.0241, 0.7383, 0.2135], ["Si", 0.5551, 0.3598, 0.1048], ["O", 0.2785, 0.7374, 0.5497], ["O", 0.3239, 0.1282, 0.4889]]}, "structure_after_r2scan": {"lattice_angstrom": [[12.013, 0.478, 0.036], [0.478, 12.046, -0.299], [0.036, -0.299, 12.224]], "sites_fractional": [["O", 0.3424, 0.0015, 0.8256], ["O", 0.5622, 0.1369, 0.4547], ["N", 0.7038, 0.627, 0.2151], ["O", 0.1935, 0.5602, 0.1151], ["O", 0.882, 0.3846, 0.1858], ["O", 0.9464, 0.2112, 0.3622], ["O", 0.2039, 0.8753, 0.7207], ["Si", 0.9069, 0.3354, 0.6861], ["N", 0.6637, 0.3824, 0.1768], ["O", 0.8356, 0.7879, 0.5141], ["O", 0.4326, 0.2789, 0.5853], ["N", 0.644, 0.8106, 0.3813], ["N", 0.5367, 0.5058, 0.0737], ["N", 0.5167, 0.142, 0.8252], ["Si", 0.2653, 0.5617, 0.0061], ["O", 0.3632, 0.6433, 0.0233], ["Si", 0.5756, 0.0641, 0.7133], ["Si", 0.3239, 0.8746, 0.7829], ["O", 0.2825, 0.4083, 0.253], ["Si", 0.9794, 0.4414, 0.1257], ["O", 0.2658, 0.9812, 0.0947], ["Si", 0.2105, 0.2066, 0.4866], ["Si", 0.2029, 0.0967, 0.1511], ["Si", 0.6792, 0.388, 0.74], ["Si", 0.0754, 0.1628, 0.3581], ["O", 0.7246, 0.1177, 0.927], ["Si", 0.391, 0.1061, 0.7726], ["O", 0.9885, 0.8708, 0.0636], ["O", 0.6464, 0.739, 0.7935], ["B", 0.0706, 0.8032, 0.1123], ["Si", 0.0333, 0.3218, 0.8925], ["Si", 0.1845, 0.4999, 0.2298], ["O", 0.0299, 0.8006, 0.6125], ["O", 0.217, 0.3081, 0.5778], ["Si", 0.884, 0.2652, 0.4752], ["O", 0.4157, 0.2725, 0.3605], ["B", 0.7145, 0.8992, 0.076], ["N", 0.1475, 0.3566, 0.8228], ["O", 0.4778, 0.5512, 0.8573], ["O", 0.8941, 0.4027, 0.4715], ["Si", 0.6793, 0.7382, 0.924], ["O", 0.6697, 0.2747, 0.8002], ["B", 0.9368, 0.482, 0.5459], ["N", 0.947, 0.2194, 0.6004], ["Si", 0.2464, 0.445, 0.8487], ["O", 0.7962, 0.3845, 0.9969], ["B", 0.0612, 0.1213, 0.9644], ["N", 0.9543, 0.0597, 0.9807], ["O", 0.6673, 0.115, 0.6394], ["N", 0.4361, 0.8104, 0.7014], ["Si", 0.3538, 0.2889, 0.2443], ["Si", 0.5061, 0.7834, 0.3949], ["O", 0.7316, 0.4656, 0.8362], ["B", 0.8618, 0.6165, 0.0241], ["B", 0.0283, 0.1197, 0.5842], ["O", 0.4979, 0.6964, 0.493], ["O", 0.4529, 0.058, 0.6554], ["O", 0.1714, 0.5982, 0.3226], ["O", 0.398, 0.8741, 0.4221], ["Si", 0.2739, 0.8361, 0.45], ["O", 0.5659, 0.439, 0.6888], ["O", 0.1772, 0.7899, 0.0709], ["Si", 0.4096, 0.7104, 0.5953], ["Si", 0.8162, 0.0892, 0.0223], ["O", 0.198, 0.5739, 0.8886], ["O", 0.0276, 0.3707, 0.0176], ["O", 0.7737, 0.9906, 0.0931], ["O", 0.6928, 0.8651, 0.9706], ["Si", 0.5822, 0.8278, 0.715], ["B", 0.183, 0.2356, 0.8169], ["O", 0.1854, 0.9205, 0.5166], ["O", 0.948, 0.593, 0.5285], ["O", 0.5038, 0.742, 0.2647], ["O", 0.2936, 0.1825, 0.1906], ["O", 0.0691, 0.4426, 0.2204], ["Si", 0.7171, 0.8537, 0.4908], ["O", 0.2162, 0.8029, 0.3352], ["O", 0.6368, 0.8302, 0.594], ["B", 0.013, 0.9534, 0.9954], ["O", 0.3126, 0.4318, 0.968], ["Si", 0.1147, 0.7241, 0.3156], ["N", 0.0913, 0.1843, 0.8712], ["O", 0.4124, 0.5941, 0.6516], ["Si", 0.686, 0.1128, 0.5069], ["O", 0.6115, 0.9475, 0.7663], ["O", 0.118, 0.0794, 0.2547], ["O", 0.4506, 0.3087, 0.158], ["Si", 0.2278, 0.8873, 0.003], ["O", 0.1702, 0.2561, 0.3682], ["Si", 0.6419, 0.7544, 0.2462], ["O", 0.5756, 0.2835, 0.9921], ["N", 0.9087, 0.3454, 0.8287], ["Si", 0.6421, 0.5245, 0.1651], ["N", 0.1026, 0.1241, 0.4899], ["O", 0.7638, 0.2089, 0.47], ["Si", 0.1118, 0.9038, 0.6255], ["O", 0.6771, 0.8471, 0.1641], ["O", 0.1178, 0.9485, 0.9443], ["N", 0.2864, 0.2049, 0.7551], ["O", 0.0373, 0.0258, 0.646], ["N", 0.7953, 0.6613, 0.9552], ["O", 0.807, 0.1985, 0.1062], ["O", 0.9681, 0.4438, 0.6461], ["O", 0.3087, 0.8288, 0.9068], ["Si", 0.488, 0.6007, 0.9821], ["Si", 0.4408, 0.2026, 0.4691], ["Si", 0.9593, 0.7274, 0.5217], ["Si", 0.7855, 0.3303, 0.1171], ["O", 0.7761, 0.3618, 0.6494], ["B", 0.8117, 0.3999, 0.8886], ["O", 0.7367, 0.9862, 0.4779], ["N", 0.3402, 0.4229, 0.7428], ["Si", 0.6196, 0.202, 0.8921], ["O", 0.022, 0.7448, 0.4089], ["O", 0.5686, 0.6997, 0.9857], ["O", 0.1216, 0.1449, 0.0576], ["Si", 0.3212, 0.3066, 0.6632], ["Si", 0.4511, 0.5029, 0.7362], ["O", 0.9376, 0.5661, 0.0848], ["O", 0.0469, 0.7522, 0.2046], ["Si", 0.5457, 0.3643, 0.0962], ["O", 0.2911, 0.7344, 0.5345], ["O", 0.33, 0.133, 0.4759]]}, "run_times": ["r²SCAN and HSE06 on the channel's crystal in our DFT code (8 atoms): 52 s on 16 vCPUs (AMD EPYC).", "melt, quench and vibrations of the glass with PET-MAD, 6 runs (123 atoms): 1,423 to 1,888 s each on 4 vCPUs (AMD EPYC, Intel Xeon).", "r²SCAN relaxation of the glass in our DFT code, 6 runs (123 atoms): 105 to 310 s each on 16 vCPUs (AMD EPYC, Intel Xeon).", "levels of the glass in our DFT code, once with HSE06 and twice with dielectric-dependent PBE0, 6 runs (123 atoms): 286 to 684 s each on 16 vCPUs (AMD EPYC, Intel Xeon).", "melt and quench of the insulator on the channel with PET-MAD, 10 runs (279 atoms): 1,120 to 1,779 s each on 16 vCPUs (AMD EPYC).", "r²SCAN relaxation of the stack in our DFT code, 10 runs (279 atoms): 307 to 1,328 s each on 16 vCPUs (AMD EPYC, Intel Xeon)."]}